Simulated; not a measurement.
{"title": "Selective deposition: Ru(EtCp)₂ [bis(ethylcyclopentadienyl)ruthenium] on a layer of the inhibitor aniline on bare Rh(111)", "layer": {"each_molecule_binds_by": "aniline → C₆H₆N* + ½ H₂", "molecules_in_the_full_cell": 3, "molecules_per_nm2": 3.0, "note": "The layer is taken as given here, whether or not it would form and last at a process's temperature."}, "notation": "A star marks what is bound to the surface, and an inhibitor's group is written as its formula in square brackets.", "series": [{"series": "Selective deposition: Ru(EtCp)₂ [bis(ethylcyclopentadienyl)ruthenium] on a layer of aniline on each surface", "what_changes": "the surface"}, {"series": "Selective deposition: each precursor on a layer of aniline on bare Rh(111)", "what_changes": "the precursor"}, {"series": "Selective deposition: Ru(EtCp)₂ [bis(ethylcyclopentadienyl)ruthenium] on a layer of each inhibitor on bare Rh(111)", "what_changes": "the inhibitor"}], "method": {"slab": "The slab was cut from the bulk crystal, with 4 atomic layers. The lowest 2 are held at the bulk's places. Learned potentials proposed the layer's packing. For this record DFT relaxed all but the 32 held atoms of the slab's 103 (Rh₆₄C₁₈H₁₈N₃), in a periodic cell of 10.71 by 10.71 Å at 120° (0.99 nm²) that is 30 Å high. Those atoms and that height are the full layer's.", "dft": "Plane-wave PAW DFT, with a cutoff of 510 eV (around which the plane waves fade out), a 2×2 mesh of k-points shifted from Γ by 0.5 and 0.5 of a step, Gaussian smearing of 0.2 eV and a dipole correction. Each gas is one molecule in a box, at the same cutoff. Structures were converged on r²SCAN+rVV10's own forces, to 0.05 eV/Å, or at worst 0.1, unless a doubt says otherwise, by our optimiser, in which a learned potential only chooses the next point. Each energy is then a single point with a search for lower electronic states, magnetic ones included. That search keeps the slab's magnetic order. The values in optB88-vdW and rev-vdW-DF2 are such single points on r²SCAN+rVV10's structures, and not those methods' own minima or saddles.", "search": "The structures were proposed by the potential PET-MAD (PET-MAD-S 1.6, learned from r²SCAN without spin), with D3(BJ) added. For binding, the whole precursor was dropped on the layer from up to 32 starts, and the lowest were briefly annealed with the layer. A reaction's own start counts as bound too, unless the potential's way in to it has a hump that would hinder it. A lower start behind such a hump is noted, or listed as a reaction if it binds by over 1.8 eV. Each search's energies count from the lowest, in DFT, of a few forms of the layer alone, among them any lower one that it had itself made. These reactions were searched, unless a note says otherwise: the sort that is fastest on the clean face and up to two others, at the roomiest places that the layer leaves, and the likeliest of a few sorts of attack on the inhibitor. For each, the precursor was lowered into the layer from up to 32 starts, held with its bonds half made, and annealed. The lowest structures were climbed to saddles, or scanned along those bonds. Where the top was low, the precursor was also drawn back out by stages, to look for a higher point on its way in. DFT then converged the best path's top and its products, but didn't follow the path between them. A saddle has a negative curvature in DFT along the reacting bonds, and may have soft unstable motions besides. Where none was reached, the top is a structure that springs held, without the springs' energy, which can lie above or below the true saddle. Where the way in has a top too, the values are for the one whose free energy at 500 K is estimated to be higher, and each rate takes whichever is higher by its own method and temperature. A second learned potential also annealed some of the best structures, and its structure is used where DFT found that clearly lower. A lower pose or path, or another reaction altogether, may exist.", "warnings": "The optimiser's points go through the program's interface for dynamics, which can warn of a trajectory's energy whenever the search jumps to an unrelated structure. A real change of electronic state at a given structure shows against its single point, and is then listed as a doubt.", "states": "All of these are r²SCAN+rVV10's, unless a key names another method. An atom's number is its place in the cell, and a bonded neighbour is any atom within about 1.3 times the sum of the covalent radii, which at a saddle can be a mere contact. Energies count from the surface before the step, with any arriving gas far away. Atoms' moments are Hirshfeld's. The dipole is the whole cell's, and is positive where its positive end is on top. The room above a site is the mean distance to the inhibitors' nearest heavy atom from points 1.5, 3 and 4.5 Å above it, each counted up to 6 Å. Positions are those of the precursor and the atoms that hold it, with the vacuum along +z.", "rates": "Rates are by transition-state theory, from each named method's energies on r²SCAN+rVV10's structures, with a value for each temperature. The spread is the range of the methods' logarithms. rev-vdW-DF2 and optB88-vdW are close kin, so their agreement shows little. Gases are ideal, with their translation, rigid rotation, symmetry number and spin. Estimated vibrations come from a rule of ours, which turns a gas's rigid motions into soft vibrations and is fitted to calculated ones, so their prefactors are only typical ones. On 919 calculated states, most of them outside that fit, it misses the free energy's thermal part by 12% on average (about 13-fold in a rate at 280 °C), and by far more with bulky ligands, so it's shifted to match a like calculated state where there is one. For a bulky precursor that is bonded or reacting on an insulator's layer, that shift instead comes from fits of ours to how tightly its structure is held, made on about 4,000 calculated states. With each face left out in turn, they miss those states' thermal part by 5% on average (about threefold in a rate at 250 °C). They're less sure in the most crowded states, and at a top that is no saddle. On a conductor's layer the same fits are used, and are less sure, since they were made on insulators. They're corrected there by half of their mean miss on the clean face, for that precursor or else for others. Every site is taken to cover 0.2 nm², to match the calculated one, to ignore its neighbours and to trap each molecule that strikes it while it's empty. Desorption follows from that by detailed balance. “At once” marks a constant over kT/h, about 10¹³ s⁻¹, where this theory fails and no spread is given. A reaction's rate is how fast an unreacted site is converted for good, if that were its only reaction. A product can fall back until its by-product leaves, or until a further step uses it up, which is assumed to take a second. Only the time that a site spends unreacted is counted, so a rate can exceed that step's. An H atom that splits off an arriving molecule on a metal is assumed not to return. The rate includes the wait for a molecule, so it can't exceed the collisions, and methods that all reach that limit may still differ on the barrier. Tunnelling, other conformers and a weakly bound molecule's free gliding are left out, so the spread isn't the whole error. These are single steps on an ideal face, and not rates of growth."}, "known_errors": ["This method's transition states missed our check against measurements: r²SCAN+rVV10 put 18 of 19, mostly of small molecules on silicon and metals, lower against the gas than experiments do, and was off by 0.38 eV on average (76% of their mean size, or 3.7 decades in a rate at 250 °C), and rev-vdW-DF2 by 0.30 eV (59%). A second check judged r²SCAN+rVV10's mean errors by pass marks that we fixed beforehand. Its measurements are mostly of small molecules, and its desorptions mostly of weakly bound ones, near 200 K. The 55 free-energy barriers to desorption from metals were 22% off, mostly too high, which passes, but is no better than guessing one value for all (rev-vdW-DF2 was 30% off, mostly too low, and misses). Without Au and Ag r²SCAN+rVV10's error is 32%, which would miss. The 31 on bare oxides and graphite were 18% off, which passes (rev-vdW-DF2 was 29% off, and misses). The 20 prefactors of desorption were 1.5 decades off, mostly too high, which only just passes, but is no better than guessing one value for all. The 16 free-energy barriers to a first reaction on metals were 26% off, mostly too low, which misses (rev-vdW-DF2 was 26% off, mostly too low, and misses). The 14 free-energy barriers to a layer's decomposition on metals were 51% off, mostly too high, which misses, and is no better than guessing one value for all (rev-vdW-DF2 was 50% off, and misses). The worst was four times too high, in a perfect layer that left its fragments no free site, and 3 more layers gave no value. The 10 chances that a precursor reacts at a collision were 4.2 decades off, too high in 8, which misses, and is no better than guessing one value for all (rev-vdW-DF2 was 4.0 decades off, too high in 8, and misses). About half of those references are our estimates from the dose that saturates a face, whereas the calculation is for its best site. The 12 chances that H₂ or CH₄ reacts at a collision with a metal were 1.6 decades off, too high in 12, which passes (rev-vdW-DF2 was 1.0 decades off, too high in 10, and passes). The 43 full layers' densities were 27% off, which misses. On metals the outcome was right for 42 of 43 molecules that react on heating, and 18 of 27 that leave whole, which misses. Another 5 of its slowest cases hadn't ended. No rate was checked for a precursor of Mo, Ru or Hf, on a native oxide, or for any precursor on a layer.", "The layer is one packing in a small periodic cell, on an ideal slab, and a missing molecule repeats in every cell. A real layer has a range of gaps, and boundaries and dirt, and can spread aside to make room. A co-reactant can also change it, as by hydrolysing a silane's remaining ligands. So these numbers don't say whether a real film grows. No barrier in a layer has been checked against a measurement.", "Forty cases on layers were searched again, from another seed and with twice the effort. In r²SCAN+rVV10, 76 bound states moved by 0.06 eV on average (5% of the binding), and three were lower by 0.2 to 0.9 eV. 126 reactions' tops moved by 0.15 eV (13% of their mean distance from the gas's level): 12 were lower by 0.2 to 1.3 eV, and 14 higher by 0.2 to 1.0. So the fastest rate at 250 °C moved over a hundredfold on 17 of 75 faces. Both searches share their potentials and their rules for sites, and can miss the same path.", "Outside the rates, energies are electronic ones, extrapolated to no smearing, with no zero-point, thermal or entropy terms and no spin–orbit coupling. They hold for this slab and coverage, and the slab's size wasn't varied for this case.", "These are calculated steps on ideal slabs, and no forecast of whether or where a film grows, even where the methods agree. A rule that we built on such steps called 22 of 50 published cases of selective deposition rightly (44%), where always saying “no selectivity” gets 25."], "doubts": ["Some of these results are doubtful; see the notes after them."], "on_the_full_layer": {"the_layer_alone": {"room_above_the_roomiest_site_Å": 2.7, "moments_muB": {"cell": 6.99}, "work_function_eV": 3.72, "cell's_moment_by_method_muB": {"r²SCAN+rVV10": 7.0, "rev-vdW-DF2": 0.0, "optB88-vdW": 0.0}, "dipole_e_Å": 0.83}, "binding": {"doubts": ["Some of these results are doubtful; see the notes after them."], "value": {"quantity": "adsorption energy of the whole precursor, which is negative where it binds", "eV": {"r²SCAN+rVV10": -1.17, "optB88-vdW": -1.43, "rev-vdW-DF2": -1.07}, "agreement": "The slab's 3 methods with dispersion agree on the sign, and span 0.36 eV, or 31% of r²SCAN+rVV10's value."}, "held_by": "no bond or hydrogen bond, going by distances", "shortest_distances_Å": {"its H to an inhibitor's N": 2.36}, "height_of_its_Ru_above_the_undisturbed_layer's_highest_heavy_atom_Å": 0.9, "bader_charge_of_the_bound_molecule_e": -0.01, "notes": ["In optB88-vdW the atoms' moments differ much from r²SCAN+rVV10's in the bound precursor and the layer alone.", "In rev-vdW-DF2 the atoms' moments differ much from r²SCAN+rVV10's in the bound precursor and the layer alone."], "notes_on_the_results": {"doubts": ["The bound precursor comes within 2.6 Å of its periodic image, so its energy includes that contact."]}}, "reactions": [{"sort": "scission of its Ru–EtCp bond", "equation": "Ru(EtCp)₂ → Ru(EtCp)* + EtCp*"}, {"sort": "scission of one of its C–H bonds", "equation": "Ru(EtCp)₂ → C₁₄H₁₇Ru* + H*, by C–H scission", "outcome": "DFT converged a saddle, which in the learned potential leads from the whole precursor to the products. On the way in between the inhibitors, the potential found no hump that lay above both its own top of the reaction and a level 1.1 eV under the gas.", "values": [{"quantity": "energy of the saddle, from the layer and the gas apart", "eV": {"r²SCAN+rVV10": 0.74, "optB88-vdW": 0.46, "rev-vdW-DF2": 0.87}, "agreement": "The slab's 3 methods with dispersion agree on the sign, and span 0.41 eV, or 55% of r²SCAN+rVV10's value."}, {"quantity": "barrier, from the bound precursor to the saddle", "eV": {"r²SCAN+rVV10": 1.91, "optB88-vdW": 1.9, "rev-vdW-DF2": 1.93}, "agreement": "The slab's 3 methods with dispersion span 0.03 eV, or 2% of r²SCAN+rVV10's value."}, {"quantity": "that top less the same reaction's on the clean face, each from its own reactants apart, in its own cell and at its own best site, which needn't be the same one", "eV": {"r²SCAN+rVV10": 2.6, "optB88-vdW": 1.84, "rev-vdW-DF2": 2.3}, "agreement": "The slab's 3 methods with dispersion agree on the sign, and span 0.76 eV, or 29% of r²SCAN+rVV10's value."}, {"quantity": "reaction energy with all the products on the surface, from the layer and the gas apart", "eV": {"r²SCAN+rVV10": 0.49, "optB88-vdW": 0.26, "rev-vdW-DF2": 0.66}, "agreement": "The slab's 3 methods with dispersion agree on the sign, and span 0.40 eV, or 82% of r²SCAN+rVV10's value."}], "notes": ["In optB88-vdW the atoms' moments differ much from r²SCAN+rVV10's in the reaction's top, the products on the surface and the layer alone.", "In rev-vdW-DF2 the atoms' moments differ much from r²SCAN+rVV10's in the reaction's top, the products on the surface and the layer alone."], "states": [{"state": "the reaction's top", "energy_eV": 0.74, "lengths_Å": {"C126–H135": 1.66, "H135–Rh59": 1.7, "C126–Rh59": 2.09}, "height_of_its_Ru_above_the_undisturbed_layer's_highest_heavy_atom_Å": -0.5, "bonded_neighbours_Å": {"Rh59": "H135 1.70, C126 2.09, N91 2.14, Rh60 2.66, Rh64 2.69, Rh55 2.83, Rh54 2.87, Rh63 2.95, Rh58 3.09", "C126": "C125 1.44, C127 1.44, Rh59 2.09, Ru104 2.37", "H135": "Rh59 1.70, Rh64 1.86"}, "bader_charges_e": {"Rh59": 0.28, "C126": -0.21, "H135": -0.01}, "moments_muB": {"cell": 8.19, "Rh59": -0.04, "C126": 0.0, "H135": 0.0}, "work_function_eV": 3.4, "dipole_e_Å": 1.0}, {"state": "the products on the surface", "energy_eV": 0.49, "lengths_Å": {"C126–H135": 2.63, "H135–Rh59": 1.78, "C126–Rh59": 2.07}, "height_of_its_Ru_above_the_undisturbed_layer's_highest_heavy_atom_Å": -0.6, "bonded_neighbours_Å": {"Rh59": "H135 1.78, C126 2.07, N91 2.18, Rh64 2.60, Rh60 2.70, Rh63 2.82, Rh54 2.90, Rh55 2.92, Rh58 3.00", "C126": "C125 1.44, C127 1.44, Rh59 2.07, Ru104 2.39", "H135": "Rh59 1.78, Rh60 1.82, Rh55 1.84"}, "bader_charges_e": {"Rh59": 0.34, "C126": -0.21, "H135": -0.15}, "moments_muB": {"cell": 8.09, "Rh59": -0.03, "C126": 0.0, "H135": 0.0}, "work_function_eV": 3.55, "dipole_e_Å": 0.92}], "positions_Å": {"the reaction's top": "Rh59 7.94 1.76 13.59; Rh64 9.30 3.79 12.47; Ru104 8.66 3.87 17.40; C105 9.78 5.79 17.53; C106 10.16 4.94 18.62; C107 11.54 4.53 19.03; C108 12.55 4.45 17.90; C109 8.97 4.67 19.37; C110 7.88 5.37 18.77; C111 8.39 6.06 17.63; H112 10.43 6.17 16.76; H113 11.47 3.56 19.55; H114 11.90 5.24 19.79; H115 12.67 5.42 17.41; H116 13.53 4.14 18.27; H117 12.23 3.74 17.14; H118 8.92 4.05 20.25; H119 6.85 5.37 19.11; H120 7.81 6.68 16.97; C121 7.46 2.16 17.73; C122 8.83 1.73 17.67; C123 9.59 1.01 18.74; C124 11.04 0.73 18.36; C125 9.29 2.02 16.35; C126 8.21 2.49 15.53; C127 7.11 2.68 16.44; H128 6.81 2.08 18.58; H129 9.08 0.06 18.93; H130 9.55 1.57 19.68; H131 11.10 0.08 17.48; H132 11.58 1.66 18.13; H133 11.57 0.23 19.18; H134 10.30 1.84 16.01; H135 8.57 3.25 14.10; H136 6.12 3.03 16.16"}}, {"sort": "an attack at the inhibitor's own N–H", "equation": "[C₆H₅N]H* + Ru(EtCp)₂ → [C₆H₅N]Ru(EtCp)* + EtCpH", "outcome": "DFT converged a saddle, which in the learned potential leads from the whole precursor to the products. On the way in between the inhibitors, the potential found no hump that lay above both its own top of the reaction and a level 1.1 eV under the gas.", "values": [{"quantity": "energy of the saddle, from the layer and the gas apart", "eV": {"r²SCAN+rVV10": 1.61, "optB88-vdW": 1.04, "rev-vdW-DF2": 1.49}, "agreement": "The slab's 3 methods with dispersion agree on the sign, and span 0.57 eV, or 35% of r²SCAN+rVV10's value."}, {"quantity": "barrier, from the bound precursor to the saddle", "eV": {"r²SCAN+rVV10": 2.78, "optB88-vdW": 2.48, "rev-vdW-DF2": 2.56}, "agreement": "The slab's 3 methods with dispersion span 0.30 eV, or 11% of r²SCAN+rVV10's value."}, {"quantity": "reaction energy with all the products on the surface, from the layer and the gas apart", "eV": {"r²SCAN+rVV10": 1.41, "optB88-vdW": 0.87, "rev-vdW-DF2": 1.3}, "agreement": "The slab's 3 methods with dispersion agree on the sign, and span 0.54 eV, or 38% of r²SCAN+rVV10's value."}, {"quantity": "reaction energy with its last product in the gas, from the layer and the gas apart", "eV": {"r²SCAN+rVV10": 2.08, "optB88-vdW": 1.61, "rev-vdW-DF2": 1.86}, "agreement": "The slab's 3 methods with dispersion agree on the sign, and span 0.47 eV, or 23% of r²SCAN+rVV10's value."}], "notes": ["In optB88-vdW the atoms' moments differ much from r²SCAN+rVV10's in the reaction's top, the products on the surface, the surface without what leaves and the layer alone.", "In rev-vdW-DF2 the atoms' moments differ much from r²SCAN+rVV10's in the reaction's top, the products on the surface, the surface without what leaves and the layer alone."], "states": [{"state": "the reaction's top", "energy_eV": 1.61, "lengths_Å": {"H72–C105": 1.22, "Ru104–N65": 2.02, "N65–H72": 1.53, "Ru104–C105": 3.01, "Ru104–C106": 2.94, "Ru104–C109": 2.42, "Ru104–C110": 2.18, "Ru104–C111": 2.5}, "height_of_its_Ru_above_the_undisturbed_layer's_highest_heavy_atom_Å": 0.2, "bonded_neighbours_Å": {"N65": "C66 1.28, Ru104 2.02", "H72": "C105 1.22", "Ru104": "N65 2.02, 8 C at 2.13 to 2.50"}, "bader_charges_e": {"N65": -1.25, "H72": 0.24, "Ru104": 0.84, "C105": -0.11}, "moments_muB": {"cell": 6.8, "N65": 0.0, "H72": 0.0, "Ru104": 0.0, "C105": 0.0}, "work_function_eV": 3.34, "dipole_e_Å": 1.04}, {"state": "the products on the surface", "energy_eV": 1.41, "lengths_Å": {"H72–C105": 1.09, "Ru104–N65": 2.07, "N65–H72": 2.19, "Ru104–C105": 2.81, "Ru104–C106": 2.3, "Ru104–C109": 2.15, "Ru104–C110": 2.17, "Ru104–C111": 2.34}, "height_of_its_Ru_above_the_undisturbed_layer's_highest_heavy_atom_Å": 0.3, "bonded_neighbours_Å": {"N65": "C66 1.27, Ru104 2.07", "H72": "C105 1.09", "Ru104": "N65 2.07, 9 C at 2.15 to 2.34"}, "bader_charges_e": {"N65": -1.25, "H72": 0.05, "Ru104": 0.89, "C105": 0.06}, "moments_muB": {"cell": 6.79, "N65": 0.0, "H72": 0.0, "Ru104": 0.0, "C105": 0.0}, "work_function_eV": 2.68, "dipole_e_Å": 1.4}, {"state": "the surface without what leaves", "energy_eV": 2.08, "lengths_Å": {"Ru104–N65": 1.87}, "height_of_its_Ru_above_the_undisturbed_layer's_highest_heavy_atom_Å": -0.5, "bonded_neighbours_Å": {"N65": "C66 1.28, Ru104 1.87", "Ru104": "N65 1.87, C125 2.12, C122 2.16, C126 2.16, C97 2.21, C121 2.21, C127 2.25, C96 2.26"}, "bader_charges_e": {"N65": -1.23, "Ru104": 0.87}, "moments_muB": {"cell": 6.77, "N65": 0.0, "Ru104": 0.0}, "work_function_eV": 3.45, "dipole_e_Å": 0.97}]}], "rates": {"celsius": [150, 250, 350], "gas_pressure_Pa": 10, "log10_collisions_with_a_site_per_second": [4.2, 4.1, 4.1], "the_whole_molecule": {"vibrations": "estimated", "entropy_of_adsorption_J_per_mol_K_at_250_C_and_1_bar": -198, "desorption": {"log10_prefactor_per_second_at_250_C": 18.2, "arrhenius_activation_energy_eV_at_250_C": {"r²SCAN+rVV10": 1.06, "rev-vdW-DF2": 0.95, "optB88-vdW": 1.32}, "log10_rate_constant_per_second": {"r²SCAN+rVV10": [5.6, 8.0, 9.7], "rev-vdW-DF2": [6.9, 9.1, 10.5], "optB88-vdW": [2.5, 5.5, 7.5], "spread": [4.4, 3.6, 3.0]}}, "log10_share_of_sites_taken_if_it_did_not_react": {"r²SCAN+rVV10": [-1.4, -3.9, -5.6], "rev-vdW-DF2": [-2.7, -4.9, -6.4], "optB88-vdW": [0.0, -1.4, -3.5], "spread": [2.7, 3.5, 2.9]}}, "reactions": [{"equation": "Ru(EtCp)₂ → Ru(EtCp)* + EtCp*"}, {"equation": "Ru(EtCp)₂ → C₁₄H₁₇Ru* + H*, by C–H scission", "note": "By r²SCAN+rVV10 at 150 °C its H could return within a second, so its rate holds only if that H is carried off.", "vibrations": "estimated", "over_its_transition_state_from_the_bound_molecule": {"log10_prefactor_per_second_at_250_C": 12.2, "arrhenius_activation_energy_eV_at_250_C": {"r²SCAN+rVV10": 1.72, "rev-vdW-DF2": 1.74, "optB88-vdW": 1.71}, "log10_rate_constant_per_second": {"r²SCAN+rVV10": [-8.3, -4.4, -1.7], "rev-vdW-DF2": [-8.6, -4.6, -1.9], "optB88-vdW": [-8.1, -4.3, -1.6], "spread": [0.5, 0.3, 0.3]}}, "log10_reverse_rate_constant_per_second": {"r²SCAN+rVV10": [10.3, 10.8, 11.1], "rev-vdW-DF2": [10.7, 11.1, 11.4], "optB88-vdW": [10.8, 11.2, 11.5], "spread": [0.5, 0.4, 0.4]}, "log10_chance_that_a_colliding_molecule_reacts_before_it_leaves": {"r²SCAN+rVV10": [-13.9, -12.4, -11.4], "rev-vdW-DF2": [-15.5, -13.7, -12.4], "optB88-vdW": [-10.6, -9.8, -9.2], "spread": [4.9, 3.9, 3.2]}, "log10_rate_per_site_per_second_if_it_were_the_only_reaction": {"r²SCAN+rVV10": [-9.7, -8.3, -7.3], "rev-vdW-DF2": [-11.3, -9.6, -8.4], "optB88-vdW": [-8.2, -5.7, -5.1], "spread": [3.1, 3.9, 3.3]}}, {"equation": "[C₆H₅N]H* + Ru(EtCp)₂ → [C₆H₅N]Ru(EtCp)* + EtCpH, where the inhibitor's group is in square brackets", "vibrations": "estimated", "over_its_transition_state_from_the_bound_molecule": {"log10_prefactor_per_second_at_250_C": 12.7, "log10_rate_constant_per_second": {"r²SCAN+rVV10": [-18.6, -12.6, -8.5], "rev-vdW-DF2": [-15.9, -10.5, -6.8], "optB88-vdW": [-15.0, -9.7, -6.1], "spread": [3.6, 2.9, 2.4]}}, "log10_rate_per_site_per_second_if_it_were_the_only_reaction": {"r²SCAN+rVV10": [-20.1, -16.5, -14.1], "rev-vdW-DF2": [-18.6, -15.4, -13.2], "optB88-vdW": [-15.6, -11.2, -9.6], "spread": [4.5, 5.3, 4.5]}}]}}, "on_the_layer_with_one_molecule_missing": {"the_layer_alone": {"room_above_the_roomiest_site_Å": 3.3, "moments_muB": {"cell": 6.11}, "work_function_eV": 3.94, "cell's_moment_by_method_muB": {"r²SCAN+rVV10": 6.1, "rev-vdW-DF2": 0.0, "optB88-vdW": 0.0}, "dipole_e_Å": 0.71}, "binding": {"value": {"quantity": "adsorption energy of the whole precursor, which is negative where it binds", "eV": {"r²SCAN+rVV10": -1.17, "optB88-vdW": -1.23, "rev-vdW-DF2": -0.94}, "agreement": "The slab's 3 methods with dispersion agree on the sign, and span 0.29 eV, or 25% of r²SCAN+rVV10's value."}, "held_by": "no bond or hydrogen bond, going by distances", "shortest_distances_Å": {"its H to the face's Rh": 2.3}, "height_of_its_Ru_above_the_undisturbed_layer's_highest_heavy_atom_Å": 2.7, "bader_charge_of_the_bound_molecule_e": 0.0, "notes": ["In optB88-vdW the atoms' moments differ much from r²SCAN+rVV10's in the bound precursor and the layer alone.", "In rev-vdW-DF2 the atoms' moments differ much from r²SCAN+rVV10's in the bound precursor and the layer alone."]}, "reactions": [{"sort": "scission of its Ru–EtCp bond", "equation": "Ru(EtCp)₂ → Ru(EtCp)* + EtCp*", "outcome": "Its products didn't keep their bonds as DFT relaxed them."}, {"sort": "scission of one of its C–H bonds", "equation": "Ru(EtCp)₂ → C₁₄H₁₇Ru* + H*, by C–H scission"}, {"sort": "an attack at the inhibitor's own N–H", "equation": "[C₆H₅N]H* + Ru(EtCp)₂ → [C₆H₅N]Ru(EtCp)* + EtCpH"}], "rates": {"celsius": [150, 250, 350], "gas_pressure_Pa": 10, "log10_collisions_with_a_site_per_second": [4.2, 4.1, 4.1], "the_whole_molecule": {"vibrations": "estimated", "entropy_of_adsorption_J_per_mol_K_at_250_C_and_1_bar": -198, "desorption": {"log10_prefactor_per_second_at_250_C": 18.2, "arrhenius_activation_energy_eV_at_250_C": {"r²SCAN+rVV10": 1.06, "rev-vdW-DF2": 0.83, "optB88-vdW": 1.12}, "log10_rate_constant_per_second": {"r²SCAN+rVV10": [5.6, 8.0, 9.7], "rev-vdW-DF2": [8.3, 10.3, 11.5], "optB88-vdW": [4.9, 7.5, 9.2], "spread": [3.4, 2.8, 2.3]}}, "log10_share_of_sites_taken_if_it_did_not_react": {"r²SCAN+rVV10": [-1.4, -3.9, -5.6], "rev-vdW-DF2": [-4.2, -6.1, -7.4], "optB88-vdW": [-0.8, -3.4, -5.1], "spread": [3.4, 2.7, 2.3]}}, "reactions": [{"equation": "Ru(EtCp)₂ → C₁₄H₁₇Ru* + H*, by C–H scission"}, {"equation": "[C₆H₅N]H* + Ru(EtCp)₂ → [C₆H₅N]Ru(EtCp)* + EtCpH, where the inhibitor's group is in square brackets", "vibrations": "estimated", "over_its_transition_state_from_the_bound_molecule": {"log10_prefactor_per_second_at_250_C": 12.8, "log10_rate_constant_per_second": {"r²SCAN+rVV10": [-17.1, -11.4, -7.5], "rev-vdW-DF2": [-13.6, -8.6, -5.1], "optB88-vdW": [-12.1, -7.3, -4.1], "spread": [5.0, 4.1, 3.4]}}, "log10_rate_per_site_per_second_if_it_were_the_only_reaction": {"r²SCAN+rVV10": [-18.5, -15.3, -13.1], "rev-vdW-DF2": [-17.8, -14.7, -12.6], "optB88-vdW": [-12.9, -10.7, -9.2], "spread": [5.6, 4.6, 3.9]}}]}}, "notes_on_the_results": {"doubts": ["In r²SCAN+rVV10 this slab is slightly lower with weak magnetic moments, which are probably an artefact of the functional."]}, "run_times": ["annealing of the layer with the learned potential PET-MAD and D3(BJ), 2 runs (90 to 103 atoms): 322 to 339 s each on 16 vCPUs (AMD EPYC).", "search for the precursor's poses on the layer with the learned potential PET-MAD and D3(BJ), 2 runs (123 to 136 atoms): 723 to 778 s each on 16 vCPUs (AMD EPYC).", "search for the precursor's reaction in the layer with the learned potential PET-MAD and D3(BJ), 6 runs (123 to 136 atoms): 1,129 to 4,333 s each on 16 vCPUs (AMD EPYC).", "r²SCAN+rVV10 relaxation of a molecule in the DFT code, with the learned potential PET-MAD choosing the steps (33 atoms): 253 s on 16 vCPUs (AMD EPYC).", "r²SCAN+rVV10 single point of a molecule in the DFT code, with a search for lower electronic states (33 atoms): 33 s on 16 vCPUs (AMD EPYC).", "r²SCAN+rVV10 relaxation, with the learned potential PET-MAD choosing the steps, 22 runs (90 to 136 atoms): 340 to 4,192 s each on 16 vCPUs (AMD EPYC, Intel Xeon).", "anneals by molecular dynamics, and relaxations with a learned potential, and not DFT, 10 runs (123 to 136 atoms): 79 to 192 s each on one shared H100.", "r²SCAN+rVV10 single point, with a search for lower electronic states, 16 runs (90 to 136 atoms): 375 to 2,753 s each on 16 vCPUs (AMD EPYC, Intel Xeon).", "r²SCAN+rVV10 search for a saddle in the DFT code, with the learned potential PET-MAD choosing the steps, 9 runs (123 to 136 atoms): 743 to 4,521 s each on 16 vCPUs (AMD EPYC, Intel Xeon).", "r²SCAN+rVV10 relaxation of a molecule in the DFT code, with the learned potential PET-MAD choosing the steps (17 atoms): 179 s on 8 vCPUs (Intel Xeon).", "r²SCAN+rVV10 single point of a molecule in the DFT code, with a search for lower electronic states (17 atoms): 286 s on 8 vCPUs (Intel Xeon).", "rev-vdW-DF2 single point, with a search for lower electronic states, 16 runs (90 to 136 atoms): 170 to 830 s each on 16 vCPUs (AMD EPYC, Intel Xeon).", "optB88-vdW single point, with a search for lower electronic states, 16 runs (90 to 136 atoms): 186 to 891 s each on 16 vCPUs (AMD EPYC, Intel Xeon).", "rev-vdW-DF2 single point of a molecule in the DFT code, with a search for lower electronic states (33 atoms): 31 s on 16 vCPUs (Intel Xeon).", "optB88-vdW single point of a molecule in the DFT code, with a search for lower electronic states (33 atoms): 23 s on 16 vCPUs (AMD EPYC).", "rev-vdW-DF2 single point of a molecule in the DFT code, with a search for lower electronic states (17 atoms): 34 s on 8 vCPUs (Intel Xeon).", "optB88-vdW single point of a molecule in the DFT code, with a search for lower electronic states (17 atoms): 35 s on 8 vCPUs (Intel Xeon)."]}